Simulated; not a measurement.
{"formula": "La3Al", "space_group": "P6_3/mmc", "property": "electron–phonon coupling and superconductivity", "method": {"name": "An attempt at harmonic phonons and their coupling to the electrons by linear response in r²SCAN, without spin–orbit coupling", "program": "dft", "known_error": "In our tests, several metals that have been made had an imaginary phonon in PBEsol, and of the 48 that didn't, three had one in r²SCAN."}, "caution": "The crystal's structure or ground state is in some doubt; see the notes after the results.", "structure": {"cell": {"a": 7.251, "c": 5.438}, "sites": [["La", "6h", 0.8175, 0.635, 0.25], ["Al", "2c", "1/3", "2/3", 0.25]], "relaxed_in": "r²SCAN", "starting_structure": "a calculated one from the Materials Project"}, "values": {"electron_phonon_coupling_lambda": null, "superconducting_temperature_K": null}, "measured": ["The measured electron–phonon coupling is 0.92, from heat capacity measurements (from the paper “Intermediately coupled type-II superconductivity in a La-based kagome metal La₃Al”).", "The measured superconducting critical temperature is 6.2 K, by resistivity and ac magnetic susceptibility (Medina et al., Physical Review B, 1998).", "The coupling isn't measured directly. It is fitted to a tunnelling spectrum, or worked out from the critical temperature with an assumed Coulomb repulsion."], "ground_state": {"method": "r²SCAN", "program": "dft", "energy_above_hull_meV_per_atom": 0, "magnetic_order": "none"}, "notes_on_the_results": {"notes": ["No value is given. In r²SCAN it has an imaginary harmonic phonon, of 2.2i meV at q = (0.5, 0, 0) in the reciprocal axes of the cell that is given. The crystal may distort, or be held by its atoms' own motion, or the functional may be wrong. A mode this small can also come from too few k-points. In that phonon, La has 95% of the atoms' mean square displacement. That displacement is 100% in the plane of a and b. Of the mean square motion between La and its nearest neighbours (La and Al), 31% is along the bonds and the rest across them.", "The remaining notes are on the crystal's structure and ground state.", "Learned potentials relaxed some other structures of this formula and put them higher, and DFT didn't calculate them, so one may still be lower."]}, "run_times": {"this_property": ["r²SCAN single point, 2 runs (8 atoms): 11 s (441 k-points) and 18 s (80 k-points) on 4 vCPUs.", "r²SCAN relaxation (8 atoms, 175 k-points, 4 steps): 17 s on 4 vCPUs (Intel Xeon Platinum 8259CL).", "r²SCAN DFPT electron–phonon coupling with its ground state, Boltzmann resistivity and Eliashberg equations, completed despite an imaginary phonon (8 atoms, 96 k-points, 12-point q-mesh, 2,592-point fine k- and q-mesh): 11 min on 16 vCPUs (AMD EPYC).", "Together these used 2.9 vCPU-hours."]}}